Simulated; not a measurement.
{"formula": "Na2Se2", "space_group": "P-62m", "property": "refractive index and optical absorption", "method": {"name": "r²SCAN+rVV10 by independent particles, moved to HSE06's gap, without excitons, local fields, phonons or spin–orbit coupling", "program": "dft", "known_error": "In our tests on 54 crystals with direct gaps over 1.2 eV, it missed the refractive index measured below the gap by 3% on average, while Abbe numbers were about a quarter too high, and absorption near the edge was often only half the measured."}, "notes": ["Local fields, which are strong in a molecule or a molecular ion, would lower the index most along its bonds, and can halve the birefringence."], "caution": "Some of these results are doubtful; see the notes after them.", "values": {"refractive_index_at_long_wavelengths": 2.16, "electronic_permittivity": 4.66, "refractive_index_at_589_nm": 2.31, "refractive_index_at_589_nm_by_polarisation": {"across c": 1.9, "along c": 2.97}, "birefringence_at_long_wavelengths": 0.81, "birefringence_at_589_nm": 1.072, "abbe_number": null, "onset_of_direct_absorption_at_1_per_μm_eV": 3.58, "onset_above_band_gap_eV": 2.76, "onset_of_direct_absorption_at_10_per_μm_eV": 3.64, "direct_absorption_at_589_nm_per_μm": 0.44, "efficiency_of_an_ideal_solar_cell_0.5_μm_thick_by_direct_absorption_percent": 2.8}, "structure": {"cell": {"a": 7.905, "c": 5.626}, "sites": [["Na", "3f", 0.318, 0, 0], ["Na", "3g", 0.6516, 0, 0.5], ["Se", "2e", 0, 0, 0.285], ["Se", "4h", "1/3", "2/3", 0.2165]], "relaxed_in": "r²SCAN+rVV10", "starting_structure": "a guess, made by putting other elements into another crystal's structure, and relaxing or resizing it with learned potentials"}, "ground_state": {"method": "r²SCAN+rVV10", "program": "dft", "energy_above_hull_meV_per_atom": 20, "magnetic_order": "none"}, "notes_on_the_results": {"notes": ["Every transition is moved up by 0.65 eV, which makes the least direct gap 1.88 eV, as in HSE06. The band gap in HSE06 is 0.82 eV, and without phonons nothing is absorbed between the two.", "The transition across r²SCAN+rVV10's least direct gap, at A, is weak: its Kane energy 2|p|²/m is 0.15 eV, as a mean over polarisations (0.23 across c and 0.00 along c). That is summed over the 2 transitions within about 0.03 eV of the lowest. The first transition at that point whose mean Kane energy is 1 eV or more lies 1.74 eV higher.", "Direct absorption that is under 1 per μm, but can still matter in a thick piece, begins at the least direct gap of 1.88 eV.", "Some polarisation reaches 1 per μm at 3.56 eV, and at 3.95 eV all of them do, a spread of 0.39 eV. By axis, it is first reached at 3.95 eV across c and 3.56 eV along c.", "Up to 9 eV, the mean ε₂, smoothed by 0.1 eV, has peaks of 13 at 3.9 eV and 7.3 at 7.1 eV.", "Light of 589 nm lies above the direct gap, so the index there is the real part of a complex one, which we haven't tested and which can change fast with the wavelength. The mean index rises by 0.1007 from 656 to 486 nm, for an Abbe number of 13.0, which doesn't count, since the crystal absorbs at or near those wavelengths.", "Sunlight (AM1.5G) offers 53.5 mA/cm² above the band gap of 0.82 eV, of which a film 500 nm thick on a mirror, with no reflection at its front, absorbs 6.3 by direct transitions. With only the radiative loss of a perfect absorber with that gap, a film's efficiency would be 2.8%. With so indirect a gap a real film also absorbs with a phonon's help, as silicon does, and could be far more efficient.", "Spin–orbit coupling, which is left out, narrows the least direct gap by 0.12 eV, and may move the onsets by as much.", "The onsets share the error of HSE06's gap. In our tests on 27 semiconductors to which it gave under 1 eV, HSE06 missed the measured gap by 0.2 eV on average.", "The remaining notes are on the crystal's structure and ground state.", "The crystal lies 20 meV per atom above another structure of this formula, one from the Materials Project in space group P6_3/mmc.", "In r²SCAN+rVV10, a gap as narrow as this crystal's is often half the real one, or less."]}, "run_times": {"this_property": ["HSE06 single point with band energies (12 atoms, 80 k-points, bands at 4 k-points): 53 s on 16 vCPUs (Intel Xeon).", "r²SCAN+rVV10 single point with independent-particle optics (12 atoms, 175 k-points, 131 bands, k·p interpolation between the k-points): 2.0 min on 4 vCPUs (Intel Xeon).", "r²SCAN+rVV10 single point with independent-particle optics (12 atoms, 175 k-points, 1 k-point for the optics, 19 empty bands): 44 s on 4 vCPUs (Intel Xeon).", "Together these used 25 vCPU-minutes."]}}